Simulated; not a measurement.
{"material": "amorphous SiO₂/largely crystalline HfO₂ with an oxide layer of 75% Li and 25% Sc", "family": "dipole layers between amorphous silica and largely crystalline hafnia", "design": {"dopant": "Li", "codopant": "Sc", "share": 25}, "added_cations_1e14_per_cm2": {"Li": 5.44, "Sc": 1.81}, "method": "Learned potentials made this structure. NEP89 quenched the two films, and PET-MAD relaxed them, and then, with every mass set to 25 u, melted the middle of the stack at 5000 K, held it at 3200 K for 4.5 ps, cooled it to 1400 K in 9 ps and then to 100 K, and relaxed it. r²SCAN at 500 eV (PAW, Γ point, dipole correction) then relaxed it for up to 12 steps, towards 0.12 eV/Å. Atoms tagged 0 stayed where the potentials put them, and those tagged 2 moved as one body. The undoped stacks' and crystalline oxides' values were calculated beforehand in the DFT code, with the same PAW files. A threshold shift is the vacuum step of a blank, which is the same stack with a layer of HfO₂, less this stack's.", "check_against_measurements": "This method missed its check: for six elements, differences between mean shifts were 0.32 V off, where 0.25 was allowed and predicting no change gives 0.44. That supports a large change's direction, and not its size. The other quantities are unchecked. No measured shift was compared for Li. Measured with Sc alone, in other stacks: −0.05 V for a whole film of its oxide, with fixed charge taken out (Adachi et al., ECS Transactions 11(4), 157, 2007).", "limits": "There is no silicon channel, gate metal or fixed charge, and the layer was put at the interface by hand. The potentials have no explicit long-range electrostatics. PET-MAD's energies favour large dipoles more than r²SCAN's do, so it probably exaggerates differences between layers. The slab's free faces can set its gap. The melt's height is fixed by an assumed volume for each oxide, which the added thickness mostly repeats.", "note": "This is one small glass. Its step scatters from glass to glass by 0.6 to 1.2 V, depending on the layer, so only the mean of many is a prediction. A state's shares are as the DFT code divides it among the atoms, and another division would give other shares.", "zero_of_the_shifts": "The blank only adds HfO₂ to HfO₂, which should shift nothing, yet its vacuum step lies 0.26 ± 0.05 V from that of the stack with no layer, for an unknown cause. So the zero of these shifts is unsure by about that much, and those from the blank were mostly more negative than the measured ones.", "threshold_shift_of_all_cells_V": {"mean": -0.676, "standard_error": 0.066, "cells": 127, "mean_from_the_stack_with_no_layer": -0.414}, "r2SCAN": {"vacuum_step_hafnia_less_silica_eV": -0.59, "slab_gap_eV": 4.308, "highest_filled_state_shares": {"O": 0.95, "Si": 0.0, "Hf": 0.05, "Sc": 0.0, "Li": 0.0}, "lowest_empty_state_shares": {"O": 0.39, "Si": 0.01, "Hf": 0.57, "Sc": 0.02, "Li": 0.0}, "threshold_shift_V": -1.271, "largest_force_left_eV_per_angstrom": 0.234, "dopants": {"Li": {"effective_coordination_number": 2.98, "oxygen_bond_angstrom": 1.934, "share_of_its_oxygens_on_Si": 0.53, "share_of_its_oxygens_on_Hf": 0.59}, "Sc": {"effective_coordination_number": 5.28, "oxygen_bond_angstrom": 2.092, "share_of_its_oxygens_on_Si": 0.58, "share_of_its_oxygens_on_Hf": 0.42}}, "Si_O_Si_bridges": 41, "oxygens_on_one_Si": 14, "O_O_bonds": 0}, "structure_from_the_learned_potentials": {"cell_angstrom": [10.5, 10.5, 28.0], "elements": "O O O O Si O Si O O O O O Si O O Si Si Si O Si Si O O O Si O Si O O Si O O O Si O O O O O Si Si O O Si O O O O O Si Si O O O O O O Si Si O Si O O O Si Si O O Si O O Si O Hf Hf O O O O O O O O O O O O Hf O O Hf Hf O O O Hf Hf O O Hf O Hf Hf O Hf Hf Hf Hf O O Hf O Hf O O O O O O O O O O Hf O O O O Hf Hf Hf Hf O O O O Hf O Hf O O Hf O O O O Sc O O Li Sc Li O Li O Li Li Li", "tags": "01001111001000010100011011110001001000001110110010001011111100011010110121211222221112211222122211121112112111222212111121112122211212222221211111111111111111", "positions_angstrom": [[7.958, 3.794, 7.844], [6.077, 8.498, 10.24], [5.118, 6.359, 5.544], [9.864, 5.05, 6.293], [2.972, 9.583, 9.792], [0.991, 3.15, 10.138], [0.676, 3.24, 11.746], [7.295, 9.568, 12.74], [9.252, 0.925, 7.995], [0.346, 1.408, 5.862], [4.498, 3.859, 11.917], [6.62, 9.999, 7.858], [1.799, 3.466, 8.806], [5.679, 4.941, 7.633], [5.818, 0.955, 5.685], [2.653, 8.778, 12.589], [1.825, 1.175, 6.54], [7.038, 8.155, 13.522], [1.164, 7.209, 6.751], [4.845, 2.131, 6.236], [5.746, 4.946, 6.0], [6.103, 3.681, 9.893], [6.188, 1.498, 12.367], [1.703, 10.051, 6.545], [8.669, 7.219, 15.864], [5.963, 8.253, 14.682], [6.309, 6.952, 10.693], [5.044, 5.972, 10.446], [5.318, 7.782, 7.874], [0.31, 5.913, 7.325], [3.46, 8.271, 6.199], [9.943, 6.305, 16.267], [8.858, 8.914, 9.024], [5.643, 9.071, 8.807], [3.188, 8.586, 11.05], [2.117, 8.838, 8.624], [7.311, 4.863, 5.535], [4.976, 3.59, 5.484], [1.847, 2.175, 7.828], [2.095, 8.552, 7.026], [9.04, 7.349, 9.555], [1.163, 9.578, 12.403], [7.877, 0.548, 10.472], [9.296, 1.217, 6.366], [8.422, 7.483, 14.198], [3.348, 3.961, 9.42], [4.357, 10.012, 9.125], [9.771, 6.56, 8.35], [7.616, 6.524, 9.812], [6.4, 3.652, 8.317], [5.002, 7.804, 6.274], [8.697, 2.614, 5.79], [9.772, 7.119, 10.973], [8.28, 0.032, 5.816], [10.342, 0.043, 10.256], [7.651, 0.947, 18.305], [9.792, 4.061, 11.742], [9.009, 0.004, 9.371], [7.496, 0.573, 12.11], [2.311, 7.2, 12.908], [6.719, 10.214, 6.221], [3.318, 1.574, 5.962], [5.481, 2.404, 7.746], [0.658, 1.662, 12.179], [0.963, 0.336, 11.351], [8.514, 4.124, 6.347], [2.312, 0.411, 10.437], [6.064, 8.851, 5.596], [4.62, 4.357, 10.408], [6.809, 7.086, 12.266], [1.253, 4.799, 8.057], [1.376, 6.654, 14.177], [6.198, 2.455, 20.693], [8.75, 9.588, 18.39], [7.662, 2.452, 22.085], [6.905, 9.092, 17.762], [7.534, 3.997, 17.83], [0.944, 5.955, 20.696], [0.945, 9.46, 20.692], [0.947, 2.458, 20.702], [8.92, 9.468, 20.495], [3.709, 7.709, 22.451], [2.592, 4.168, 17.915], [7.342, 4.493, 12.405], [0.104, 6.1, 13.385], [6.515, 4.2, 22.515], [3.672, 9.469, 20.496], [0.829, 1.098, 16.777], [10.222, 0.381, 15.237], [3.707, 4.207, 22.462], [5.085, 7.703, 20.986], [7.667, 5.952, 22.084], [4.417, 9.548, 16.694], [1.27, 7.708, 22.504], [8.923, 2.456, 20.503], [5.079, 0.705, 20.985], [6.082, 4.133, 16.534], [1.554, 9.609, 17.011], [4.781, 0.563, 18.888], [10.329, 0.708, 20.987], [5.157, 2.372, 16.988], [6.048, 0.418, 17.265], [0.648, 7.742, 17.104], [6.52, 7.703, 22.511], [3.646, 5.817, 18.39], [6.012, 3.336, 13.183], [7.667, 9.457, 22.081], [3.66, 2.588, 18.402], [10.112, 4.131, 18.944], [2.4, 1.019, 18.224], [2.417, 5.955, 22.081], [6.194, 9.454, 20.696], [2.416, 2.456, 22.09], [8.955, 4.207, 22.459], [2.128, 5.55, 15.081], [1.263, 0.705, 22.514], [7.346, 6.565, 16.489], [4.856, 5.814, 16.759], [2.345, 7.414, 18.079], [9.186, 8.673, 16.511], [8.954, 0.704, 22.46], [10.063, 7.973, 18.815], [6.992, 0.521, 15.473], [3.262, 9.522, 18.358], [6.512, 0.705, 22.51], [7.217, 3.292, 14.994], [3.705, 0.708, 22.458], [1.266, 4.209, 22.516], [10.332, 7.708, 20.983], [8.904, 2.703, 18.403], [8.568, 1.563, 14.997], [10.331, 4.205, 20.99], [4.945, 4.225, 18.915], [8.922, 5.958, 20.499], [8.959, 7.709, 22.452], [3.674, 5.953, 20.499], [2.416, 9.46, 22.08], [3.672, 2.46, 20.504], [5.079, 4.202, 20.99], [10.142, 0.678, 18.615], [6.196, 5.951, 20.699], [2.666, 3.744, 14.537], [4.753, 7.723, 18.771], [2.033, 2.281, 15.662], [1.186, 8.01, 15.047], [4.649, 3.796, 14.664], [8.927, 5.798, 12.428], [3.496, 9.521, 13.679], [1.789, 3.837, 12.752], [8.103, 3.48, 11.005], [5.701, 7.72, 16.815], [8.892, 5.573, 18.562], [8.633, 1.306, 13.003], [5.155, 9.929, 14.364], [9.674, 2.415, 16.562], [2.784, 9.244, 15.396], [0.962, 6.678, 11.607], [0.103, 9.427, 14.199]]}, "structure_after_r2SCAN": {"cell_angstrom": [10.5, 10.5, 28.0], "elements": "O O O O Si O Si O O O O O Si O O Si Si Si O Si Si O O O Si O Si O O Si O O O Si O O O O O Si Si O O Si O O O O O Si Si O O O O O O Si Si O Si O O O Si Si O O Si O O Si O Hf Hf O O O O O O O O O O O O Hf O O Hf Hf O O O Hf Hf O O Hf O Hf Hf O Hf Hf Hf Hf O O Hf O Hf O O O O O O O O O O Hf O O O O Hf Hf Hf Hf O O O O Hf O Hf O O Hf O O O O Sc O O Li Sc Li O Li O Li Li Li", "tags": "01001111001000010100011011110001001000001110110010001011111100011010110121211222221112211222122211121112112111222212111121112122211212222221211111111111111111", "positions_angstrom": [[7.958, 3.794, 7.844], [6.039, 8.486, 10.235], [5.118, 6.359, 5.544], [9.864, 5.05, 6.293], [2.966, 9.593, 9.769], [1.131, 3.225, 10.241], [0.756, 3.219, 11.856], [7.322, 9.429, 12.545], [9.252, 0.925, 7.995], [0.346, 1.408, 5.862], [4.346, 3.824, 11.772], [6.62, 9.999, 7.858], [1.799, 3.466, 8.806], [5.679, 4.941, 7.633], [5.818, 0.955, 5.685], [2.527, 8.712, 12.456], [1.825, 1.175, 6.54], [6.932, 8.017, 13.278], [1.164, 7.209, 6.751], [4.845, 2.131, 6.236], [5.746, 4.946, 6.0], [6.049, 3.675, 9.867], [5.888, 1.253, 12.244], [1.703, 10.051, 6.545], [8.439, 7.03, 15.608], [5.807, 8.177, 14.375], [6.218, 6.889, 10.514], [4.929, 5.957, 10.289], [5.318, 7.782, 7.874], [0.31, 5.913, 7.325], [3.46, 8.271, 6.199], [9.702, 6.134, 16.04], [8.858, 8.914, 9.024], [5.643, 9.071, 8.807], [3.194, 8.565, 10.98], [2.117, 8.838, 8.624], [7.311, 4.863, 5.535], [4.976, 3.59, 5.484], [1.847, 2.175, 7.828], [2.095, 8.552, 7.026], [8.941, 7.324, 9.493], [1.038, 9.485, 12.215], [7.684, 0.495, 10.336], [9.296, 1.217, 6.366], [8.256, 7.268, 13.955], [3.362, 3.94, 9.25], [4.357, 10.012, 9.125], [9.771, 6.56, 8.35], [7.486, 6.535, 9.558], [6.4, 3.652, 8.317], [5.002, 7.804, 6.274], [8.697, 2.614, 5.79], [9.563, 7.02, 10.939], [8.28, 0.032, 5.816], [10.194, 0.203, 10.285], [7.523, 0.916, 17.549], [9.808, 3.921, 11.811], [8.922, 0.01, 9.339], [7.274, 0.461, 11.951], [2.181, 7.135, 12.742], [6.719, 10.214, 6.221], [3.318, 1.574, 5.962], [5.481, 2.404, 7.746], [0.718, 1.621, 12.218], [0.911, 0.34, 11.292], [8.514, 4.124, 6.347], [2.243, 0.406, 10.36], [6.064, 8.851, 5.596], [4.565, 4.335, 10.284], [6.711, 6.906, 12.077], [1.253, 4.799, 8.057], [1.202, 6.646, 13.991], [5.912, 2.393, 20.294], [8.508, 9.514, 17.992], [7.377, 2.391, 21.687], [6.643, 9.039, 17.457], [7.291, 3.953, 17.622], [0.659, 5.894, 20.297], [0.659, 9.398, 20.294], [0.662, 2.397, 20.304], [8.635, 9.407, 20.096], [3.423, 7.647, 22.053], [2.54, 4.06, 17.088], [7.229, 4.24, 12.366], [-0.019, 6.008, 13.213], [6.229, 4.139, 22.116], [3.386, 9.408, 20.097], [0.572, 0.975, 16.491], [9.85, 0.214, 15.037], [3.421, 4.145, 22.064], [4.799, 7.642, 20.587], [7.382, 5.89, 21.686], [4.149, 9.448, 16.367], [0.984, 7.646, 22.106], [8.637, 2.394, 20.104], [4.793, 0.644, 20.586], [5.858, 4.115, 16.305], [1.297, 9.506, 16.736], [4.533, 0.523, 18.49], [10.043, 0.647, 20.589], [4.965, 2.277, 16.661], [5.766, 0.33, 16.829], [0.426, 7.611, 16.768], [6.234, 7.642, 22.112], [3.407, 5.792, 17.977], [5.759, 3.175, 13.024], [7.382, 9.395, 21.683], [3.423, 2.433, 17.973], [9.938, 4.083, 18.538], [2.112, 0.915, 17.995], [2.131, 5.894, 21.683], [5.909, 9.393, 20.297], [2.13, 2.395, 21.691], [8.669, 4.146, 22.06], [1.912, 5.736, 15.098], [0.977, 0.644, 22.115], [7.097, 6.395, 16.203], [4.628, 5.814, 16.401], [2.057, 7.326, 17.84], [8.897, 8.508, 16.187], [8.668, 0.643, 22.061], [9.811, 7.908, 18.444], [6.584, 0.416, 14.989], [2.982, 9.438, 18.021], [6.226, 0.644, 22.112], [6.987, 3.176, 14.857], [3.419, 0.647, 22.06], [0.981, 4.148, 22.118], [10.046, 7.646, 20.584], [8.714, 2.671, 18.022], [8.266, 1.457, 14.82], [10.045, 4.143, 20.592], [4.608, 4.149, 18.508], [8.636, 5.896, 20.1], [8.673, 7.648, 22.053], [3.389, 5.891, 20.1], [2.13, 9.398, 21.681], [3.386, 2.399, 20.105], [4.794, 4.14, 20.591], [9.883, 0.626, 18.31], [5.91, 5.89, 20.301], [2.503, 3.806, 14.862], [4.49, 7.62, 18.381], [1.938, 1.993, 15.483], [0.864, 8.045, 14.74], [4.455, 3.8, 14.514], [8.78, 5.611, 12.333], [3.341, 9.51, 13.522], [1.738, 3.819, 12.984], [8.354, 2.928, 11.571], [5.48, 7.671, 16.45], [8.639, 5.498, 18.156], [8.371, 1.353, 12.782], [5.076, 9.943, 13.942], [9.538, 2.411, 16.198], [2.559, 9.329, 15.147], [0.772, 6.565, 11.489], [-0.204, 9.343, 13.885]]}, "run_times": ["melt and quench of 2 cells with the learned potential PET-MAD, 64 runs (158 atoms): 2,094 to 6,253 s each on 4 vCPUs (AMD EPYC, Intel Xeon).", "r²SCAN relaxation, 127 runs (158 atoms): 86 to 1,004 s each on 16 vCPUs (AMD EPYC, Intel Xeon).", "HSE06 single point, 4 runs (158 atoms): 359 to 595 s each on 16 vCPUs (AMD EPYC, Intel Xeon)."]}